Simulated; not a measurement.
{"formula": "Sr2Ag5Zn5", "space_group": "Pmmm", "property": "Bader charges", "method": {"name": "r²SCAN, with Bader's analysis of the density", "program": "our DFT code", "known_error": "In our tests on over 100 crystals, our DFT code's and VASP's mean charges of an element differed by 0.01 e in the median, and by about 0.3 e at most, in perchlorates, where our DFT code's match a calculation with all the electrons."}, "notes": ["Sites are numbered by element in the order of the structure's list, and are given only where an element's atoms differ by 0.05 e or more.", "A Bader charge is not an oxidation state: in a salt it's usually smaller, and in an alloy it also counts how the atoms share the space.", "Our own script averages the atoms' charges, and gives any maximum of the density on a bond between two like atoms of a non-metal or metalloid to those atoms.", "Electrons between the atoms, as in an electride, count as an atom's unless the density has a maximum there."], "structure": {"cell": {"a": 4.479, "b": 5.455, "c": 9.772}, "sites": [["Sr", "1a", 0, 0, 0], ["Sr", "1g", 0, 0.5, 0.5], ["Ag", "1d", 0.5, 0, 0.5], ["Ag", "2q", 0, 0, 0.3201], ["Ag", "2r", 0, 0.5, 0.1683], ["Zn", "1f", 0.5, 0.5, 0], ["Zn", "4v", 0.5, 0.2501, 0.2461]], "relaxed_in": "r²SCAN", "starting_structure": "a calculated one from the Alexandria database"}, "values": {"mean_charges_e": {"Sr": 1.38, "Ag": -0.49, "Zn": -0.07}, "charges_of_unlike_sites_e": {"Ag1": -0.44, "Ag2": -0.46, "Ag3": -0.53, "Zn1": -0.12, "Zn2": -0.05}, "mean_basin_volumes_Å3": {"Sr": 19.2, "Ag": 21.7, "Zn": 18.4}}, "ground_state": {"method": "r²SCAN", "program": "our DFT code", "energy_above_hull_meV_per_atom": 17, "magnetic_order": "none"}, "run_times": {"this_property": ["Our DFT code, r²SCAN single point with Bader charges (12 atoms, 378 k-points): 19 s on 16 vCPUs (AMD EPYC)."]}}